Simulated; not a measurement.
{"formula": "CdGa4P4S", "space_group": "R3m", "property": "point defect", "of": {"defect": "Si on Ga's site", "site": ["Ga", "3a", 0, 0, 0.4007]}, "method": {"name": "DD-RSH-CAM supercell at one k-point, with the atoms held where r²SCAN left them after a search in PBEsol, and corrected for its size", "program": "VASP 6.6.1, with our DFT code for the band gap and the permittivities, and pydefect 0.10.1 for the correction", "known_error": "Seventeen donors' levels were 0.19 eV from measured ones on average, but the six deeper than 0.1 eV were 0.4 off and the worst 1.7."}, "notes": ["Only the nearest neighbours are listed, so longer bonds may be left out.", "A shallow level's depth isn't the hybrid's own, since the model takes its mass and permittivity from the study in r²SCAN.", "The remaining notes are on the crystal's structure and ground state.", "The gap in r²SCAN is typically 20 to 30% too narrow, by our tests."], "caution": "Some of these results are doubtful; see the notes after them.", "structure": {"cell": {"a": 3.885, "c": 48.454}, "sites": [["Cd", "3a", 0, 0, 0], ["Ga", "3a", 0, 0, 0.1969], ["Ga", "3a", 0, 0, 0.4007], ["Ga", "3a", 0, 0, 0.5947], ["Ga", "3a", 0, 0, 0.7988], ["P", "3a", 0, 0, 0.0516], ["P", "3a", 0, 0, 0.2459], ["P", "3a", 0, 0, 0.4497], ["P", "3a", 0, 0, 0.8478], ["S", "3a", 0, 0, 0.6421]], "relaxed_in": "r²SCAN", "starting_structure": "a calculated one, made by putting other elements into a structure from the Materials Project or the Crystallography Open Database and relaxing it with the learned potential PET-OMat"}, "values": {"host_band_gap_eV": 2.51, "stable_charges": [1, 0], "transition_levels": [{"charges": "+1/0", "above_valence_band_eV": 2.48, "below_conduction_band_eV": 0.02, "kind": "shallow donor"}]}, "ground_state": {"method": "r²SCAN", "program": "our DFT code", "energy_above_hull_meV_per_atom": 21, "magnetic_order": "none"}, "notes_on_the_results": {"notes": ["Charges from +1 to −1 were calculated, in a supercell of 70 atoms whose images lie 10.3 Å apart. There, at one mean-value k-point, away from Γ, VASP relaxed 14 defect structures with PBEsol, and then, with r²SCAN, the best at each charge that the defect held. A relaxation stops, often at its first step in the second functional, once it is predicted to gain under 4 meV more in the first or 8 meV in the second, and that gain is counted. One that runs out of steps may have up to 50 meV left. The size correction (after Kumagai and Oba) uses a static permittivity of 11.1 to 11.2 by axis. Of three sites it is on the one that is lowest at a charge of +1, by 0.33 and 0.43 eV in PBEsol. Its other charges were started only there, and on another site its levels may differ. Of the four sites that Ga has, only three were calculated.", "VASP then ran DD-RSH-CAM on three of the defect's structures and on the perfect cell, with the atoms held. Those are the states that were stable in r²SCAN or might become so, and the hybrid hasn't tested any other charge. The valence-band top is the perfect cell's highest level, moved by r²SCAN's step from its k-point to the true top, and the gap of 2.5 eV is DD-RSH-CAM's by our DFT code. DD-RSH-CAM's share of exact exchange falls from 100% at short range to 12% at long range, which is the inverse of the crystal's electronic permittivity, and is half way between at 0.4 Å.", "As the Fermi level rises through the gap, the defect's charge goes from +1 to 0. (+1/0) is shallow: no deeper state of its electron was found, and a hydrogen-like model with a calculated band mass of 0.2 free-electron masses binds it by roughly 0.022 eV. No negative state was found to be stable in the gap (though the crossing (+1/−1) lies only 0.15 eV inside the conduction band).", "Counting from the valence-band top, the study from r²SCAN's energies, in HSE06's gap of 2.4 eV, has (+1/0) shallow, about 0.022 eV from the conduction-band bottom by a hydrogen-like model.", "At a charge of +1, it has 4 P at 2.28 Å, where Ga had 4 P at 2.37 Å.", "In DD-RSH-CAM some of the charge is in a band at a charge of 0, so that state is left out.", "These further numbers aren't settled. A state at a charge of 0 isn't counted, since some of the charge is in a band. If it is counted, then by DD-RSH-CAM's own states, at +1, 0 and −1, (+1/0) lies 0.22 eV below the conduction-band bottom. The energy of so spread an electron depends on the cell. At its one k-point, the perfect crystal's lowest empty level lies 0.18 eV above the conduction-band bottom, and the electron gains up to 0.19 eV by exchange with itself."]}, "run_times": {"this_property": ["Our DFT code, r²SCAN DFPT permittivity and Born charges with their ground state (10 atoms, 100 k-points, 675-point k-mesh for the density and further k-points of its own for the field's response): 45 s on 16 vCPUs (AMD EPYC).", "Our DFT code, RPA@r²SCAN dielectric matrix at one q-point with its ground state (10 atoms, 4 k-points, 881 empty bands, 150 eV screening cutoff): 15 s on 16 vCPUs (Intel Xeon).", "Our DFT code, DD-RSH-CAM single point (10 atoms, 49 k-points): 33 s on 16 vCPUs (Intel Xeon).", "Our DFT code, DD-RSH-CAM's screened stand-in single point with band energies (10 atoms, 49 k-points, bands at 1 k-point): 45 s on 16 vCPUs (AMD EPYC).", "Our DFT code, r²SCAN single point (10 atoms, 49 k-points): 6 s on 4 vCPUs (Intel Xeon Platinum 8375C).", "Our DFT code, HSE06 single point with band energies (10 atoms, 49 k-points, bands at 1 k-point): 39 s on 16 vCPUs (AMD EPYC).", "Our DFT code, r²SCAN single point with band energies (10 atoms, 121 k-points, bands at 4 k-points): 23 s on 4 vCPUs (Intel Xeon Platinum 8259CL).", "Our DFT code, r²SCAN DFPT Γ-point phonons, permittivity and Born charges with their ground state (10 atoms, 100 k-points, 675-point k-mesh for the density and further k-points of its own for the field's response): 76 s on 16 vCPUs (Intel Xeon).", "pydefect, finite-size charge corrections, 15 runs: 2 to 3 s each on 4 vCPUs (AMD EPYC), summing to 40 s.", "Its runs, timed or not, include those on the perfect crystal, and the semilocal search for the defect's structures."]}}